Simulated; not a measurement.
{"formula": "CsK2OsBr8", "space_group": "P2/m", "property": "magnetic ground state among collinear orders", "method": {"name": "r²SCAN+rVV10", "program": "dft", "known_error": "On oxides and halides that come out as metals without a U in our tests, it told rightly whether a magnet has a net moment or is an antiferromagnet in 25 of 44, and gave moments to 32 of 38 that have no magnetic order. Its competing phases and elements may have used any of our builds. Put on one zero, their energies agreed within 0.13 meV per atom in nine of ten, but about one magnetic run in fifty ended in another state."}, "notes": ["The moments are spins alone, and a site's is that within a sphere whose radius is about 0.4 of its atom's shortest bond. That holds only a third to three quarters of a 4d or 5d ion's spin.", "A label such as Br2 counts that element's sites, in the structure's order.", "The values with spin–orbit coupling rest on a further run, with no atom moved and the spins started along c. All the others leave it out.", "The polarisation is averaged over about 0.1 eV.", "Without a U, r²SCAN+rVV10 can turn an insulating oxide or halide with moments into a metal.", "The magnetic orders were compared without spin–orbit coupling, which is strong on Os, and can change which is lowest.", "r²SCAN+rVV10 can give a metal moments that are too large, or that the real one lacks, and can choose the wrong order."], "caution": "Some of these results are doubtful; see the notes after them.", "structure": {"cell": {"a": 5.997, "b": 7.016, "c": 9.397, "beta": 107.36}, "sites": [["Cs", "1a", 0, 0, 0], ["K", "2n", 0.3367, 0.5, 0.6852], ["Os", "1c", 0, 0, 0.5], ["Br", "2m", 0.3513, 0, 0.727], ["Br", "2n", 0.2485, 0.5, 0.0051], ["Br", "4o", 0.1711, 0.2489, 0.3757]], "relaxed_in": "r²SCAN+rVV10", "starting_structure": "a calculated one from the Alexandria database"}, "values": {"magnetic_order": "ferrimagnetic", "kind_of_order_is_decided_in_this_method": false, "net_moment_μB_per_formula_unit": 0.25, "magnetisation_T": 0.008, "site_moments_μB": {"Os": [1.23, -1.23], "Br2": 0.11, "Br3": [0.04, -0.04]}, "spin_polarisation_at_fermi_level_percent": 20, "with_spin_orbit": {"sizes_of_spin_moments_μB": {"Os": 1.11}}, "without_it_on_the_same_k_points": {"sizes_of_spin_moments_μB": {"Os": 1.23}}, "list_of_orders": [{"order": "the ground state's order (spins opposed in all of the Os–Os pairs at 6.08 Å, all at 7.01 Å and all at 9.39 Å)", "energy_meV_per_magnetic_atom": -17.9}, {"order": "spins opposed in all of the Os–Os pairs at 6.08 Å, all at 7.01 Å and none at 9.39 Å", "energy_meV_per_magnetic_atom": -17.8}, {"order": "spins opposed in none of the Os–Os pairs at 6.08 Å, all at 7.01 Å and all at 9.39 Å", "energy_meV_per_magnetic_atom": -16.6}, {"order": "spins opposed in all of the Os–Os pairs at 6.08 Å, none at 7.01 Å and none at 9.39 Å", "energy_meV_per_magnetic_atom": -16.3}, {"order": "parallel spins", "energy_meV_per_magnetic_atom": 0}]}, "ground_state": {"method": "r²SCAN+rVV10", "program": "dft", "energy_above_hull_meV_per_atom": 44}, "notes_on_the_results": {"notes": ["Another order lies about as low in the rougher runs, and the net moment is small, so the kind of order isn't decided.", "By their coarse meshes of k-points, the list's energies can be several meV off.", "Spins are opposed in all of the Os–Os pairs at 6.00 Å and in all at 7.02 Å.", "This is the lowest state found from nine collinear starts. The list's distances and energies, per Os, are from rougher runs with fewer k-points, on the structure relaxed from parallel spins. With the two compared states relaxed and with the full k-points, this state lies 31 meV per Os below parallel spins. The list leaves out further states, from −12.8 up."]}}